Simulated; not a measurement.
{"formula": "Y4Ni3Ir", "space_group": "Pmm2", "property": "plasma frequency and Fermi velocity", "method": {"name": "r²SCAN", "program": "The DFT code and BoltzTraP2 26.3.1", "known_error": "In our tests on 28 metals, its plasma frequencies missed the measured ones by 13% in the median and were mostly too high, most of all in the magnets Fe and FeSn, at 1.7 and 2.6 times the measured."}, "notes": ["BoltzTraP2 interpolated the bands from 10718 irreducible k-points. The sums over the Fermi surface are at 300 K, without spin–orbit coupling. The plasma frequency is Drude's, unscreened. All electrons are taken to have one mean free path λ, which isn't calculated. Correlations that make electrons heavier are left out."], "structure": {"cell": {"a": 3.882, "b": 4.064, "c": 10.399}, "sites": [["Y", "1a", 0, 0, 0], ["Y", "1b", 0, 0.5, 0.2845], ["Y", "1c", 0.5, 0, 0.503], ["Y", "1d", 0.5, 0.5, 0.7844], ["Ni", "1a", 0, 0, 0.7062], ["Ni", "1b", 0, 0.5, 0.5769], ["Ni", "1c", 0.5, 0, 0.2202], ["Ir", "1d", 0.5, 0.5, 0.0696]], "relaxed_in": "r²SCAN", "starting_structure": "a calculated one from the Alexandria database"}, "values": {"plasma_frequency_eV": 3.61, "rms_fermi_velocity_1e5_m_per_s": 3.74, "resistivity_times_mean_free_path_1e-16_ohm_m2": 15.3, "lowest_plasma_frequency_eV": 2.38, "highest_plasma_frequency_eV": 4.22, "resistivity_times_mean_free_path_along_best_axis_1e-16_ohm_m2": 11.6, "resistivity_times_mean_free_path_along_worst_axis_1e-16_ohm_m2": 33.8}, "ground_state": {"method": "r²SCAN", "program": "dft", "energy_above_hull_meV_per_atom": 17, "magnetic_order": "none"}, "notes_on_the_results": {"notes": ["The plasma frequency is 4.22 eV along b, 3.94 along a and 2.38 along c, with a root mean square of 3.61. On their own k-mesh, these sums have 0.73 states per eV and atom at the Fermi level.", "The resistivity times λ is 11.6 × 10⁻¹⁶ Ω m² along b, 12.5 along a and 33.8 along c, with a harmonic mean of 15.3."]}, "run_times": {"this_property": ["r²SCAN single point with band energies (8 atoms, 288 k-points, bands at 90 k-points): 32 s on 4 vCPUs (AMD EPYC).", "r²SCAN single point with band energies, 20 runs (8 atoms, 288 k-points): from 13 s (bands at 231 k-points) to 42 s (bands at 1,339 k-points) on 16 vCPUs (AMD EPYC), summing to 10 min.", "BoltzTraP2, band interpolation and Boltzmann transport, 4 runs (8 atoms, 6 bands): from 3 s (231 irreducible k-points) to 12 s (1,440 irreducible k-points) on 4 vCPUs (Intel Xeon), summing to 24 s.", "BoltzTraP2, band interpolation and Boltzmann transport, 2 runs (8 atoms, 6 bands): 71 s (3,978 irreducible k-points) and 7.9 min (10,718 irreducible k-points) on 32 vCPUs (AMD EPYC).", "Together these used 7.6 vCPU-hours."]}}